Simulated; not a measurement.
{"formula": "Ti5InGa2", "space_group": "I4/mcm", "property": "altermagnetism and spin splitting", "method": {"name": "r²SCAN", "program": "The DFT code and BoltzTraP2 26.3.1", "known_error": "Its classing of a given order agreed with a second analysis for all 137 antiferromagnets in our tests, and r²SCAN overstated the largest splitting by 40% in the one metal that we set against photoemission (Yang et al., arXiv:2405.12575)."}, "notes": ["The remaining notes are on the crystal's structure and ground state.", "r²SCAN can give a metal moments that are too large, or that the real one lacks, and can choose the wrong order."], "values": {"is_altermagnet": true, "largest_spin_moment_within_a_sphere_μB": 0.77, "wave_type": "d", "mean_splitting_in_the_top_1_eV_of_filled_states_eV": 0.054, "mean_splitting_in_the_bottom_1_eV_of_empty_states_eV": 0.079, "largest_splitting_in_those_filled_states_eV": 0.406, "largest_spin_polarisation_of_a_current_percent": 16, "is_clearly_below_other_sorts_of_order": null, "best_other_order_less_best_altermagnet_meV_per_magnetic_atom": 5.2}, "structure": {"cell": {"a": 6.932, "c": 11.63}, "sites": [["Ti", "4c", 0, 0, 0], ["Ti", "16l", 0.16, 0.66, 0.1501], ["In", "4a", 0, 0, 0.25], ["Ga", "8h", 0.3612, 0.8612, 0]], "relaxed_in": "r²SCAN", "starting_structure": "a calculated one from the Alexandria database"}, "ground_state": {"method": "r²SCAN", "program": "dft", "energy_above_hull_meV_per_atom": 66, "magnetic_order": "antiferromagnetic"}, "notes_on_the_results": {"notes": ["In the calculated order, spins are parallel out to 3.14 Å, and opposed in all of the Ti2–Ti2 pairs at 3.21 Å and in none at 3.49 Å. An element's sites are numbered as they come in the structure. The real crystal's pattern can be another.", "It is an altermagnet, of d-wave type. No translation or inversion takes one spin's atoms to the other's, but a fourfold rotation does. So the two spins' bands are split, with a sign that changes across two surfaces through Γ. Of the orders that were searched, the best that isn't an altermagnet lies 5.2 meV per magnetic atom higher. An order that alternates from cell to cell is no altermagnet. For each of the 3 distinct ways to double the cell, the one that is most like this order was also run, with no atom moved from this order's own relaxed structure. The lowest of those, which alternates across the (110) planes, lies 22 meV per magnetic atom higher. The energy that is given for the best other order counts the lowest of the doubled cells too.", "The splittings leave out spin–orbit coupling, and are between each band and the same band of the other spin at its k-point. A mean splitting is over a mesh of 251 k-points that is skewed to keep off the planes where symmetry allows no splitting. The largest splitting found in the top 1 eV of the filled states is 0.41 eV, between −0.13 and +0.27 eV from the Fermi level, at a point near k = (0.3, 0.3, 1). Bands are paired in order of energy, which understates a splitting where they cross. By BoltzTraP2, at 300 K and with one relaxation time for both spins, a current is polarised by up to 16%, one way along [1 1 0] and the other way along [1 −1 0]. Here k is in the reciprocal axes of the conventional cell."]}, "run_times": {"this_property": ["r²SCAN single point with band energies (16 atoms, 7×7×7 k-mesh, bands at 125 k-points, spin-polarised): 99 s on 16 vCPUs (Intel Xeon).", "BoltzTraP2, band interpolation and Boltzmann transport for one spin (16 atoms, 11 bands, 140 irreducible k-points): 3 s on 16 vCPUs (AMD EPYC).", "r²SCAN single point, 4 runs (spin-polarised): from 23 s (16 atoms, 128 k-points) to 2.1 min (32 atoms, 64 k-points) on 16 vCPUs (Intel Xeon), summing to 5.5 min.", "Together these used 1.9 vCPU-hours."]}}